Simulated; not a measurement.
{"formula": "NaVBr4", "space_group": "P-1", "property": "electric field gradients and quadrupole couplings", "method": {"name": "r²SCAN+U+rVV10 (U = 1 eV on V)", "program": "dft", "known_error": "In our tests on 74 crystals, none a known magnet or with a U, 83 quadrupole couplings lay typically 10% from the measured ones, but small ones can be far off, and in four salts with nearly degenerate d orbitals Fe's Mössbauer splittings were mostly 1.6 to 3 times too large."}, "notes": ["The gradients are for atoms at rest. Vzz is the tensor's principal value of largest size. A coupling is the size of eQVzz/h, for the isotope's tabulated quadrupole moment Q (Stone, IAEA, INDC(NDS)-0833, 2021). A site's number counts its element's sites in the structure's order.", "The gradients are those of the magnetic state, whose order, uneven filling of the orbitals or slight distortion can give a site a gradient or an asymmetry that the structure's symmetry forbids. Where it makes a site's atoms differ, the largest is given. An NQR line leaves out the hyperfine field of that order, which would split it.", "The remaining notes are on the crystal's structure and ground state.", "In our tests on five chlorides and bromides, the gap in r²SCAN with a U was up to 1.5 eV too narrow.", "r²SCAN+U+rVV10 can choose the wrong magnetic order, or give one to a crystal that really has none.", "With a U, an order of the d orbitals can distort a crystal far more than it really does."], "caution": "The crystal's structure or ground state is in some doubt; see the notes after the results.", "values": {"sites": {"Na": {"Vzz_1e21_V_per_m2": -0.51, "asymmetry": 0.63, "isotope": "23Na", "quadrupole_coupling_size_MHz": 1.29, "highest_NQR_line_MHz": 0.685}, "V": {"Vzz_1e21_V_per_m2": -7.26, "asymmetry": 0.6, "isotope": "51V", "quadrupole_coupling_size_MHz": 9.12, "highest_NQR_line_MHz": 1.88}, "Br1": {"Vzz_1e21_V_per_m2": -19.2, "asymmetry": 0.59, "Vzz_axis": "at 88° to its shortest bond (to V)", "isotope": "79Br", "quadrupole_coupling_size_MHz": 143, "highest_NQR_line_MHz": 75.5}, "Br2": {"Vzz_1e21_V_per_m2": 20.3, "asymmetry": 0.41, "Vzz_axis": "towards a neighbouring V", "isotope": "79Br", "quadrupole_coupling_size_MHz": 152, "highest_NQR_line_MHz": 78.0}}}, "structure": {"cell": {"a": 3.818, "b": 6.12, "c": 7.06, "alpha": 87.87, "beta": 89.93, "gamma": 88.98}, "sites": [["Na", "1a", 0, 0, 0], ["V", "1f", 0.5, 0, 0.5], ["Br", "2i", 0.0037, 0.2356, 0.6372], ["Br", "2i", 0.4922, 0.2474, 0.2079]], "relaxed_in": "r²SCAN+U+rVV10 (U = 1 eV on V)", "starting_structure": "a calculated one from the Alexandria database"}, "ground_state": {"method": "r²SCAN+U+rVV10", "program": "dft", "energy_above_hull_meV_per_atom": 36, "magnetic_order": "ferromagnetic", "kind_of_order_is_decided_in_this_method": false}, "notes_on_the_results": {"notes": ["By Löwdin's projections, Br1's p orbital along the axis of Vzz holds 1.90 electrons, and the two across it 1.76 each on average; Br2's p orbital along the axis of Vzz holds 1.72 electrons, and the two across it 1.90 each on average. These counts move charge from anions to cations, so they compare only between sites with like neighbours, and to about 0.03 electron. In our tests an imbalance of under 0.2 electron followed the gradient poorly.", "The remaining notes are on the crystal's structure and ground state.", "The crystal's relaxation began in space group P2/m with 6 atoms in the primitive cell, and didn't keep that symmetry.", "The magnetic order is undecided, since the lowest states are too close to rank with confidence.", "The gap depends on the order: in r²SCAN+U+rVV10 and on the same k-points, another state, with opposed spins and no net moment, has a gap that is 0.05 eV wider.", "The electrons with a U may settle in several states, and this is the lowest that a search found in this cell."]}, "run_times": {"this_property": ["r²SCAN+U+rVV10 single point with electric field gradients (6 atoms, 240 k-points, spin-polarised): 30 s on 16 vCPUs (Intel Xeon).", "r²SCAN+U+rVV10 single point (6 atoms, 240 k-points, spin-polarised): 24 s on 16 vCPUs (Intel Xeon).", "Together these used 14 vCPU-minutes."]}}